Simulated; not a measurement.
{"step": "CF3CHO* → CF3CO* + H*", "face": "Rh(211)", "about": "Part of a network of reactions for the thermal atomic layer deposition of Rh on itself. The slab was cut from the crystal at rev-vdW-DF2's lattice (a = 3.811 Å), and is 8.4 Å thick, with its lowest 50% of atoms held. It has (111) terraces three atoms wide, between (100) steps. In rev-vdW-DF2's tests of this slab with Cl, CO and an adatom, a finer k-mesh than the energies' moved an energy of adsorption by up to 0.02 eV (1.3%), a wider cell (where the site was the same) by 0.006 eV (0.4%), and more held layers by 0.03 eV (1.7%), where the percentages are of those energies' mean size. The clean slab has no moment in rev-vdW-DF2, but r²SCAN+rVV10 has a magnetic state that is 2 meV an atom lower, which isn't used.", "method": "Plane-wave PAW DFT in our DFT code. rev-vdW-DF2 made the structures and vibrations, from starts that learned potentials proposed, and r²SCAN+rVV10, optB88-vdW and RPBE are single points on those structures. optB88-vdW is close kin to rev-vdW-DF2, so their agreement shows little, and RPBE has no dispersion, so it binds large fragments too weakly. A star marks what is adsorbed. Each fragment is alone in its cell on a clean face, where a film that grows is crowded and rough. Energies are electronic, with no zero-point energy unless they say so. The slab is Rh72, with its lowest 36 atoms held, in a cell of 1.07 nm² by 25 Å, with a dipole correction. Its k-mesh is 2×2 shifted for structures and 3×3 for energies, which are extrapolated from a Gaussian smearing of 0.2 eV. Each energy had a search for lower electronic states. rev-vdW-DF2's also tested for a magnet, and the other methods have spin only where it found one. Wavenumbers are with the slab held still, so by the reduced mass the stretch of a bond to one of its atoms is too low, by up to about half where that atom is much the lighter. Reactants and products are each at their lowest found, and apart, from runs that aren't among those timed here. Free molecules and solids were relaxed in rev-vdW-DF2 too, in cells and meshes of their own, and each method has one cutoff for them and the slab. Atoms count as bonded within 1.22 times the sum of their covalent radii plus 0.1 Å, and hollows of different stacking aren't told apart.", "search": "The learned potential PET-MAD began 18 scans and 40 guesses with the bonds half made, and refined the lowest, which it also tried at 24 other places. Another learned potential climbed from 32 copies of the lowest tops. DFT tried 4 of the lowest paths, and a lower one may exist. Moves between sites and conformers are taken to be faster than the step. One calculator jumped between all these structures, which is the likely cause of any warning on its trajectory's energy.", "known_errors": ["Against 15 barriers of small molecules on Ru, Rh, Ir and NiAl, derived from measurements (three are those of functionals that match molecular beams, one of them RPBE), the mean absolute error was 0.41 eV (46% of the mean size) in rev-vdW-DF2, 0.50 (55%) in r²SCAN+rVV10, 0.35 (39%) in optB88-vdW and 0.16 (18%) in RPBE. On average rev-vdW-DF2 put the 7 from the gas 0.56 eV (77%) too low, the 5 splittings on the surface 0.29 eV (31%) too low and the 3 recombinations 0.28 eV (22%) too high. In rev-vdW-DF2, 29 differences between them of over 0.2 eV (0.87 on average) were 58% off, and 86% had the right sign. So rev-vdW-DF2 missed our pass mark (0.2 eV and 25%, with differences under 50% off and 85% right in sign). RPBE met it. Trends between faces are barely tested. No measured case had a halogen, a precursor or a large ligand, or was on Mo or a silicide.", "A random 162 steps were searched again on PET-MAD alone, about three times as hard and from another seed. In rev-vdW-DF2 its top was over 0.1 eV lower (about 14% of a typical barrier) in 24, and that much higher in 11. Only 10 of the lower ones were converged saddles that lead to the products, and those were at most 0.5 eV lower.", "As a test of the program alone, VASP made r²SCAN+rVV10 single points on the same structures for 1099 steps of smaller fragments without spin. Its barriers differed from our DFT code's by a mean 0.004 eV (0.6% of their mean size), and by at most 0.03."], "outcome": "The top is a saddle that was converged on DFT's forces, with a negative curvature along its mode. DFT relaxations from its two sides gave the structures before and after it. Those could stop at 0.05 eV/Å, so either may be a shelf and no true minimum.", "top_above_the_reactants_eV": {"rev-vdW-DF2": 0.29, "r²SCAN+rVV10": 0.27, "optB88-vdW": 0.36, "RPBE": 0.29, "range": "0.09 eV, 30% of their mean size (0.09 eV without RPBE)"}, "top_above_the_free_molecule_eV": {"rev-vdW-DF2": -1.27, "r²SCAN+rVV10": -1.61, "optB88-vdW": -1.26, "RPBE": -0.42, "range": "1.19 eV, 104% of their mean size (0.35 eV without RPBE)", "signs": "agree"}, "reaction_energy_eV": {"rev-vdW-DF2": -0.33, "r²SCAN+rVV10": -0.44, "optB88-vdW": -0.25, "RPBE": -0.13, "range": "0.31 eV, 108% of their mean size (0.19 eV without RPBE)", "signs": "agree"}, "rates": {"about": "By transition-state theory, at kT/h over the highest in free energy of the top and the two sides, with no tunnelling, diffusion or count of equivalent paths. Where two fragments meet, a constant is per site, and is to be multiplied by both coverages. The adsorbate's atoms vibrate harmonically on a rigid slab, with imaginary modes and those under 50 cm⁻¹ raised to that, which understates the entropy of what is loosely bound.", "°C": [200, 300, 400], "forward": {"rev-vdW-DF2_zero_point_change_to_the_top_eV": -0.12, "rev-vdW-DF2_prefactor_over_the_top_at_300_°C_per_s": "8.5e+12", "log10_rate_constant_per_s": {"rev-vdW-DF2": [11.1, 11.4, 11.7], "r²SCAN+rVV10": [11.3, 11.7, 11.9], "optB88-vdW": [10.4, 10.9, 11.2], "RPBE": [11.0, 11.4, 11.7], "range": [0.9, 0.8, 0.7], "range_without_RPBE": [0.9, 0.8, 0.7]}}, "backward": {"rev-vdW-DF2_zero_point_change_to_the_top_eV": 0.01, "rev-vdW-DF2_prefactor_over_the_top_at_300_°C_per_s": "9.4e+12", "log10_rate_constant_per_s": {"rev-vdW-DF2": [6.3, 7.5, 8.3], "r²SCAN+rVV10": [5.4, 6.7, 7.7], "optB88-vdW": [6.4, 7.6, 8.4], "RPBE": [8.3, 9.2, 9.7], "range": [2.9, 2.5, 2.0], "range_without_RPBE": [1.0, 0.9, 0.7]}}, "from_the_gas": {"about": "Of an ideal gas that is trapped at every collision, and then either leaves or takes this step, on 15 sites a nm².", "collisions_per_site_and_s_at_10_Pa": [8200.0, 7400.0, 6800.0], "log10_chance_per_collision": {"rev-vdW-DF2": [0.0, 0.0, 0.0], "r²SCAN+rVV10": [0.0, 0.0, 0.0], "optB88-vdW": [0.0, 0.0, 0.0], "RPBE": [-0.2, -0.6, -1.0], "range": [0.2, 0.6, 1.0], "range_without_RPBE": [0.0, 0.0, 0.0]}}}, "in_rev-vdW-DF2": {"apart": {"CF3CHO*": "O to 1 Rh; C to 1 Rh", "H*": "H to 2 Rh", "CF3CO*": "O to 1 Rh; C to 2 Rh"}, "along_the_path": {"before": {"eV_against_the_top_on_the_structures_mesh": -0.3, "parting_C2–H3_Å": 1.12, "bonded": "O to 1 Rh; C to 1 Rh"}, "top": {"eV_against_the_top_on_the_structures_mesh": 0.0, "parting_C2–H3_Å": 1.56, "bonded": "O to 1 Rh; C to 1 Rh; H to 1 Rh"}, "after": {"eV_against_the_top_on_the_structures_mesh": -0.52, "parting_C2–H3_Å": 2.75, "bonded": "O to 1 Rh; C to 1 Rh; H to 3 Rh"}}, "at_the_top": {"bonds_to_the_slab_Å": {"O1–Rh(s)": [2.11], "C2–Rh(s)": [1.96], "H3–Rh(s)": [1.65]}, "own_bonds_Å": {"O1–C2": 1.26, "C2–C4": 1.55, "C4–F5": 1.35, "C4–F6": 1.35, "C4–F7": 1.35}, "bader_charge_e": -0.39, "bader_charges_e": {"O1": -1.03, "C2": 0.75, "H3": -0.02, "C4": 1.78, "F5": -0.62, "F6": -0.64, "F7": -0.61}, "work_function_eV": {"clean": 5.15, "with_it": 5.44}, "d_band_centre_of_the_bonded_atoms_when_clean_eV": -1.6, "largest_move_of_a_slab_atom_Å": 0.09, "wavenumbers_cm-1": "662i 25 29 57 91 149 235 252 370 450 480 527 583 633 706 884 1089 1116 1165 1417 1750", "structure_Å": "O1 0.00 0.00 1.93; C2 -0.91 0.84 1.75; H3 -2.38 0.31 1.61; C4 -0.97 2.00 2.78; F5 0.08 2.83 2.57; F6 -2.10 2.71 2.68; F7 -0.88 1.52 4.04; Rh(s) 0.18 -0.93 0.05; Rh(s) -1.96 0.79 0.08"}}, "notes": ["No barrier was sought between the gas and its adsorbed state."], "run_times": ["a search for a fragment's poses with the learned potential PET-MAD (79 atoms): 589 s on 16 vCPUs (AMD EPYC).", "a search for a step's saddles with the learned potential PET-MAD (79 atoms): 524 s on 16 vCPUs (AMD EPYC).", "rev-vdW-DF2 search for a saddle and its ends in our DFT code, with the learned potential PET-MAD choosing the steps, 2 runs (79 atoms): 496 to 2,349 s each on 16 vCPUs (AMD EPYC, Intel Xeon).", "rev-vdW-DF2 relaxation of a slab in our DFT code (72 atoms): 34 s on 16 vCPUs (AMD EPYC).", "rev-vdW-DF2 single point on a slab in our DFT code, with a search for lower electronic states, 3 runs (72 to 79 atoms): 25 to 363 s each on 16 vCPUs (AMD EPYC).", "r²SCAN+rVV10 single point on a slab in our DFT code, with a search for lower electronic states, 2 runs (72 to 79 atoms): 122 to 171 s each on 16 vCPUs (AMD EPYC).", "optB88-vdW single point on a slab in our DFT code, with a search for lower electronic states, 2 runs (72 to 79 atoms): 38 to 94 s each on 16 vCPUs (AMD EPYC, Intel Xeon).", "RPBE single point on a slab in our DFT code, with a search for lower electronic states, 2 runs (72 to 79 atoms): 29 to 56 s each on 16 vCPUs (AMD EPYC).", "searches for saddles and their ends with a learned potential, and not DFT (79 atoms): 24 s on one shared H100.", "rev-vdW-DF2 force constants of an adsorbate by finite differences in our DFT code, 2 runs (79 atoms): 294 to 470 s each on 16 vCPUs (AMD EPYC)."]}